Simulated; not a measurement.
{"formula": "CuNiFeF6", "space_group": "P4_2nm", "property": "lattice thermal conductivity", "of": {"temperature_K": 300}, "method": {"name": "the phonons' Boltzmann equation with three-phonon, four-phonon and isotope scattering but none by spins, and wave-like tunnelling between branches, on forces from r²SCAN+U", "program": "The DFT code, phono3py 4.13 and FourPhonon 1.3, with our own scripts for the force constants", "known_error": "In our test of r²SCAN near 300 K on 7 crystals with such strongly damped phonons, it was typically a factor of 1.4 from the measured value, and mostly too low. None of those was a metal or a magnet, or held hydrogen."}, "notes": ["The crystal is taken as perfectly ordered, and any mixing of its elements on one kind of site, as in a solid solution, would usually lower the conductivity, and greatly if their masses differ widely.", "The conductivity is a mean over directions, for the perfect lattice as it is at 0 K, whether or not that survives to this temperature.", "The force constants were fitted to the forces in 78 randomly displaced supercells, without the long-range forces of Born charges, for which the crystal's gap in r²SCAN+U is too narrow.", "The forces are those of the ferrimagnetic state that was calculated, at 0 K. Heat that the spins carry is left out, and so is their scattering of phonons. That scattering would lower the lattice's part, above all where the spins are disordered. In our test at 300 K, MnF₂, MnO and MnTe, and NiO and Fe₂O₃ with a U, came out at 0.7 to 1.4 times their measured conductivities, but Cr₂O₃ at 3.4 times.", "The strongest bonds set the cubic forces' share, which says little of a loosely held atom.", "The carriers' medians are weighted by the heat that each mode carries, and that of the free path needn't be the product of the other two. These medians follow whichever modes still carry the heat, so more scattering can raise them.", "Branches are counted from the lowest at each wavevector.", "The phonons' mesh has 405 wavevectors, and a listed mode's share of the heat is that of all its equivalent wavevectors together. The modes nearest Γ also stand for the longer waves that the mesh misses, so their shares, and those of the lowest frequencies, depend on the mesh.", "Tunnelling between branches is in the conductivity, and is left out of the shares of the heat and of the medians.", "An element's sites are numbered in the order in which the structure lists them.", "The heat capacity and the diffusivity too are the vibrations' alone.", "Wavevectors q are in the reciprocal axes of the conventional cell.", "The remaining notes are on the crystal's structure and ground state.", "r²SCAN+U can choose the wrong magnetic order, or give one to a crystal that really has none."], "caution": "Some of these results are doubtful; see the notes after them.", "structure": {"cell": {"a": 4.628, "c": 9.636}, "sites": [["Cu", "2a", 0, 0, 0], ["Ni", "2a", 0, 0, 0.3343], ["Fe", "2a", 0, 0, 0.6677], ["F", "4c", 0.2028, 0.2028, 0.497], ["F", "4c", 0.1978, 0.1978, 0.1735], ["F", "4c", 0.2007, 0.2007, 0.8323]], "relaxed_in": "r²SCAN+U (U = 2.4 eV on Ni and 2.5 eV on Fe)", "starting_structure": "a calculated one from the Alexandria database"}, "values": {"conductivity_W_per_m_K": 3.6, "conductivity_by_axis_W_per_m_K": {"a": 3.8, "b": 3.8, "c": 3.3}, "isotopically_pure_conductivity_W_per_m_K": 3.6, "conductivity_in_100_nm_grains_W_per_m_K": 3.1, "conductivity_by_axis_within_one_100_nm_grain_W_per_m_K": {"a": 3.3, "b": 3.3, "c": 2.7}, "frequency_below_which_heat_is_carried_in_100_nm_grains_cm-1": {"50%": 85, "90%": 209}, "percent_of_heat_by_the_lowest_three_branches_in_100_nm_grains": 48, "lattice_thermal_diffusivity_mm2_per_s": 1.2, "isochoric_heat_capacity_MJ_per_m3_K": 3.12, "heat_carriers": {"median_free_path_nm": 7.8, "median_speed_km_per_s": 2.7, "median_lifetime_ps": 2.6, "percent_of_heat_capacity_that_carries_half_the_heat": 1.5}, "frequency_below_which_heat_is_carried_cm-1": {"50%": 75, "90%": 199}, "percent_of_heat_by_frequency_cm-1": {"0 to 50": 33, "50 to 100": 32, "100 to 150": 16, "150 to 200": 9, "200 to 250": 5, "250 to 300": 2, "over 300": 3}, "percent_of_heat_by_branch": {"1": 19, "2": 19, "3": 17, "4": 6, "5": 2, "6": 4, "7 to 54": 32}, "modes_that_carry_the_most_heat": [{"branch": 3, "at": "q = (0, 0, 1/5)", "equivalent_wavevectors": 2, "frequency_cm-1": 45, "speed_km_per_s": 6.4, "lifetime_ps": 24, "percent_of_heat": 5.3}, {"branch": 3, "at": "q = (1/9, 0, 0)", "equivalent_wavevectors": 4, "frequency_cm-1": 44, "speed_km_per_s": 5.3, "lifetime_ps": 13, "percent_of_heat": 5.0}, {"branch": 1, "at": "q = (1/9, 0, 1/5)", "equivalent_wavevectors": 8, "frequency_cm-1": 29, "speed_km_per_s": 2.7, "lifetime_ps": 28, "percent_of_heat": 4.5}, {"branch": 2, "at": "q = (2/9, 1/9, 0)", "equivalent_wavevectors": 8, "frequency_cm-1": 50, "speed_km_per_s": 4.8, "lifetime_ps": 8.7, "percent_of_heat": 3.3}, {"branch": 2, "at": "q = (1/9, 0, 0)", "equivalent_wavevectors": 4, "frequency_cm-1": 35, "speed_km_per_s": 4.3, "lifetime_ps": 12, "percent_of_heat": 2.9}, {"branch": 2, "at": "q = (1/9, 1/9, 1/5)", "equivalent_wavevectors": 8, "frequency_cm-1": 41, "speed_km_per_s": 3.6, "lifetime_ps": 10, "percent_of_heat": 2.5}, {"branch": 2, "at": "q = (1/9, 0, 1/5)", "equivalent_wavevectors": 8, "frequency_cm-1": 37, "speed_km_per_s": 4.0, "lifetime_ps": 6.5, "percent_of_heat": 2.3}, {"branch": 1, "at": "q = (2/9, 1/9, 1/5)", "equivalent_wavevectors": 16, "frequency_cm-1": 47, "speed_km_per_s": 3.0, "lifetime_ps": 6.2, "percent_of_heat": 1.8}], "heat_capacity_weighted_anharmonic_linewidth_percent_of_frequency": 4.1, "cubic_forces_at_classical_thermal_displacements_percent_of_harmonic": 22, "four_phonon_percent_of_heat_carrying_phonons_scattering": 14, "tunnelling_percent_of_conductivity": 19}, "ground_state": {"method": "r²SCAN+U", "program": "dft", "energy_above_hull_meV_per_atom": 29, "magnetic_order": "ferrimagnetic"}, "notes_on_the_results": {"notes": ["The conductivity would be 14% higher without four-phonon scattering, and 1% lower in the relaxation-time approximation.", "Our own correction for the longest sound waves, which phono3py's mesh samples poorly, gives 9% of the conductivity.", "The grains' walls are taken to scatter every phonon. The conductivity in grains includes 0.69 W/(m K) of tunnelling, which was calculated again with the walls' scattering added to the modes' widths. The values by axis within one grain include tunnelling.", "Tunnelling isn't calculated again for the mean values without four-phonon scattering and with one isotope of each element, but is held at 0.69 W/(m K).", "By the fitted force constants, the lowest optical mode at Γ is 63 cm⁻¹, moving the atoms mostly perpendicular to c, with 100% of its kinetic energy on F (37% on F3 and 35% on F2); and the lowest mode of the waves that double the cell, at Z, is 26 cm⁻¹, moving the atoms mostly perpendicular to c, with 43% of its kinetic energy on F (17% on F3 and 17% on F2), 22% on Ni, 20% on Fe and 16% on Cu. Under 40 cm⁻¹ the fit can be off by tens of cm⁻¹, and can hide a weak instability. A mode can be low because its atoms are heavy, so these shares needn't show which atom is held most loosely.", "At 300 K its phonons are strongly damped. Heat then also shifts their frequencies, which is left out, and can change the value by a third or more.", "A separate calculation of its harmonic spectrum, by frozen waves, found no imaginary mode at its own wavevectors.", "The remaining notes are on the crystal's structure and ground state.", "The crystal has moments on Cu, which has no U, and in our tests on such compounds so narrow a gap in r²SCAN+U was typically a seventh of HSE06's."]}, "run_times": {"this_property": ["Drawing of randomly displaced supercells: 2 s on 4 vCPUs (Intel Xeon).", "r²SCAN+U single point, 82 runs (spin-polarised): from 86 s (54 atoms, 36 k-points) to 20 min (90 atoms, 4×4×4 k-mesh) on 16 vCPUs, summing to 8.0 h.", "phono3py and FourPhonon, phonon Boltzmann transport with three-phonon scattering and randomly sampled four-phonon processes, after a fit of force constants to given forces (18 atoms, 405 three-phonon q-points): 4.2 min on 16 vCPUs (AMD EPYC).", "Together these used 130 vCPU-hours."]}}